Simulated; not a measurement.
{"formula": "Hf2InC", "space_group": "P6_3/mmc", "property": "relaxed structure and ground state", "method": {"name": "optB86b-vdW", "program": "VASP 6.6.1", "in_general": "The crystal is relaxed with density functional theory in VASP, a plane-wave PAW code, using optB86b-vdW, a nonlocal van der Waals functional, with spin. DFT starts from a learned potential's guess (PET-MAD or PET-OMat) where that lies near the starting structure, and from the starting structure too where the guess goes far. A few collinear magnetic orders are tried wherever a moment survives, and the relaxation keeps the starting symmetry unless such an order lowers it. All this is at 0 K, for perfectly ordered crystals, without zero-point energy, spin–orbit coupling or a Hubbard U. VASP gives the energies, forces and stresses, and our own optimiser moves the atoms and the cell, with the stress corrected for the finite cutoff."}, "values": {"volume_Å3_per_atom": 17.47, "density_g_per_cm3": 11.5, "formation_energy_eV_per_atom": -0.758, "band_gap_eV": 0.0, "magnetic_order": "none"}, "structure": {"cell": {"a": 3.307, "c": 14.751}, "sites": [["Hf", "4f", "1/3", "2/3", 0.5826], ["In", "2c", "1/3", "2/3", 0.25], ["C", "2a", 0, 0, 0]], "relaxed_in": "optB86b-vdW", "starting_structure": "a calculated one from the Materials Project", "before_relaxation": {"space_group": "P6_3/mmc", "cell": {"a": 3.31, "c": 14.773}, "sites": [["Hf", "4f", "1/3", "2/3", 0.5823], ["In", "2c", "1/3", "2/3", 0.25], ["C", "2a", 0, 0, 0]]}}, "notes_on_the_results": {"notes": ["Relaxed Hf₂InC: space group P6_3/mmc, 8 atoms in the primitive cell, 17.47 Å³ per atom, 11.50 g/cm³", "Neighbours: Hf has 3 C at 2.27 Å, 9 Hf (3 at 3.10 and 6 at 3.31 Å) and 3 In at 3.12 Å. In has 6 Hf at 3.12 Å and 6 In at 3.31 Å [anticuboctahedron]. C has 6 Hf at 2.27 Å [CHf₆ octahedron, angles 86 to 94°].", "Formation energy: −0.758 eV per atom, from hcp Hf (space group P6_3/mmc), tetragonal In (space group I4/mmm) and graphite (space group P6_3/mmc).", "Magnetism: no moments. No lower state came from starting with parallel spins.", "Band gap (optB86b-vdW): none, so it is a metal. The density of states at the Fermi level, averaged over about 0.1 eV, is 0.26 per eV per atom."]}, "run_times": {"this_calculation": ["VASP, optB86b-vdW single point, 4 runs (8 atoms): from 44 s (72 k-points, spin-polarised, light settings) to 63 s (300 k-points, spin-polarised, light settings) on 16 vCPUs (Intel Xeon), summing to 3.8 min.", "The learned potential PET-OMat, finite-difference Hessian to precondition DFT's relaxation, 2 runs (8 atoms): 8 s each on 4 vCPUs (AMD EPYC).", "VASP, optB86b-vdW relaxation, 2 runs (8 atoms, 3 steps): 2.6 min (162 k-points) and 2.7 min (432 k-points) on 16 vCPUs.", "VASP, optB86b-vdW single point with band energies (8 atoms, 432 k-points, bands at 96 k-points): 2.0 min on 16 vCPUs (Intel Xeon).", "Together these used 3.0 vCPU-hours."]}}